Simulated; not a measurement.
{"step": "Rh(CH3)(CO)2* → Rh(CO)2* + CH3*", "face": "RhAl(110)", "about": "Part of a network of reactions for the thermal atomic layer deposition of RhAl on itself. The slab was cut from the crystal at rev-vdW-DF2's lattice (a = 2.990 Å), and is 6.4 Å thick, with its lowest 50% of atoms held and Al and Rh outermost. In rev-vdW-DF2 it had the lowest surface energy of 8 endings of 5 low-index faces that aren't polar, each in its smallest cell, at chemical potentials midway between those of the film's equilibria with its two neighbouring solids. In rev-vdW-DF2's tests of this slab with Cl, CO and an adatom, a finer k-mesh than the energies' moved an energy of adsorption by up to 0.04 eV (2.3%), a wider cell (where the site was the same) by 0.009 eV (0.5%), and more held layers by 0.06 eV (3.7%), where the percentages are of those energies' mean size.", "method": "Plane-wave PAW DFT in our DFT code. rev-vdW-DF2 made the structures and vibrations, from starts that learned potentials proposed, and r²SCAN+rVV10, optB88-vdW and RPBE are single points on those structures. optB88-vdW is close kin to rev-vdW-DF2, so their agreement shows little, and RPBE has no dispersion, so it binds large fragments too weakly. A star marks what is adsorbed. Each fragment is alone in its cell on a clean face, where a film that grows is crowded and rough. Energies are electronic, with no zero-point energy unless they say so. The slab is Al32Rh32, with its lowest 32 atoms held, in a cell of 1.01 nm² by 25 Å, with a dipole correction. Its k-mesh is 2×2 shifted for structures and 3×3 for energies, which are extrapolated from a Gaussian smearing of 0.2 eV. Each energy had a search for lower electronic states. rev-vdW-DF2's also tested for a magnet, and the other methods have spin only where it found one. Wavenumbers are with the slab held still, so by the reduced mass the stretch of a bond to one of its atoms is too low, by up to about half where that atom is much the lighter. Reactants and products are each at their lowest found, and apart, from runs that aren't among those timed here. Atoms count as bonded within 1.22 times the sum of their covalent radii plus 0.1 Å, and hollows of different stacking aren't told apart.", "search": "The learned potential PET-MAD began 18 scans and 40 guesses with the bonds half made, and refined the lowest, which it also tried at 24 other places. Another learned potential climbed from 32 copies of the lowest tops. DFT tried 2 of the lowest paths, and a lower one may exist. Moves between sites and conformers are taken to be faster than the step. One calculator jumped between all these structures, which is the likely cause of any warning on its trajectory's energy.", "known_errors": ["Against 15 barriers of small molecules on Ru, Rh, Ir and NiAl, derived from measurements (three are those of functionals that match molecular beams, one of them RPBE), the mean absolute error was 0.41 eV (46% of the mean size) in rev-vdW-DF2, 0.50 (55%) in r²SCAN+rVV10, 0.35 (39%) in optB88-vdW and 0.16 (18%) in RPBE. On average rev-vdW-DF2 put the 7 from the gas 0.56 eV (77%) too low, the 5 splittings on the surface 0.29 eV (31%) too low and the 3 recombinations 0.28 eV (22%) too high. In rev-vdW-DF2, 29 differences between them of over 0.2 eV (0.87 on average) were 58% off, and 86% had the right sign. So rev-vdW-DF2 missed our pass mark (0.2 eV and 25%, with differences under 50% off and 85% right in sign). RPBE met it. Trends between faces are barely tested. No measured case had a halogen, a precursor or a large ligand, or was on Mo or a silicide.", "In all 26 whole reactions that were checked against tabulated enthalpies (of metal halides, carbonyls and RuO₄), all four methods put the way from the gaseous precursor to the film too far uphill, by a mean 1.6 to 1.9 eV a molecule (47% to 57% of the mean size). Their spread doesn't show this error, and how it's shared among the steps is unknown.", "A random 162 steps were searched again on PET-MAD alone, about three times as hard and from another seed. In rev-vdW-DF2 its top was over 0.1 eV lower (about 14% of a typical barrier) in 24, and that much higher in 11. Only 10 of the lower ones were converged saddles that lead to the products, and those were at most 0.5 eV lower.", "As a test of the program alone, VASP made r²SCAN+rVV10 single points on the same structures for 1099 steps of smaller fragments without spin. Its barriers differed from our DFT code's by a mean 0.004 eV (0.6% of their mean size), and by at most 0.03."], "outcome": "The top is a saddle that was converged on DFT's forces, with a negative curvature along its mode. DFT relaxations from its two sides gave the structures before and after it. Those could stop at 0.05 eV/Å, so either may be a shelf and no true minimum.", "top_above_the_reactants_eV": {"rev-vdW-DF2": 0.47, "r²SCAN+rVV10": 0.41, "optB88-vdW": 0.52, "RPBE": 0.65, "range": "0.24 eV, 47% of their mean size (0.11 eV without RPBE)"}, "reaction_energy_eV": {"rev-vdW-DF2": -0.38, "r²SCAN+rVV10": -0.52, "optB88-vdW": -0.32, "RPBE": -0.3, "range": "0.22 eV, 58% of their mean size (0.20 eV without RPBE)", "signs": "agree"}, "rates": {"about": "By transition-state theory, at kT/h over the highest in free energy of the top and the two sides, with no tunnelling, diffusion or count of equivalent paths. Where two fragments meet, a constant is per site, and is to be multiplied by both coverages. The adsorbate's atoms vibrate harmonically on a rigid slab, with imaginary modes and those under 50 cm⁻¹ raised to that, which understates the entropy of what is loosely bound.", "°C": [200, 300, 400], "forward": {"rev-vdW-DF2_zero_point_change_to_the_top_eV": -0.08, "rev-vdW-DF2_prefactor_over_the_top_at_300_°C_per_s": "9.6e+11", "log10_rate_constant_per_s": {"rev-vdW-DF2": [7.8, 8.5, 9.1], "r²SCAN+rVV10": [8.4, 9.1, 9.5], "optB88-vdW": [7.2, 8.1, 8.7], "RPBE": [5.9, 7.0, 7.7], "range": [2.5, 2.1, 1.8], "range_without_RPBE": [1.2, 1.0, 0.8]}}, "backward": {"rev-vdW-DF2_zero_point_change_to_the_top_eV": -0.02, "rev-vdW-DF2_prefactor_over_the_top_at_300_°C_per_s": "4.8e+12", "log10_rate_constant_per_s": {"rev-vdW-DF2": [3.8, 5.3, 6.4], "r²SCAN+rVV10": [2.9, 4.7, 5.9], "optB88-vdW": [4.0, 5.5, 6.6], "RPBE": [2.8, 4.5, 5.8], "range": [1.2, 1.0, 0.8], "range_without_RPBE": [1.1, 0.8, 0.7]}}}, "in_rev-vdW-DF2": {"apart": {"Rh(CH3)(CO)2*": "Rh to 2 Al and 2 Rh; C to 1 Rh (×2)", "Rh(CO)2*": "Rh to 2 Al and 2 Rh; C to 1 Rh (×2)", "CH3*": "C to 1 Al and 2 Rh"}, "along_the_path": {"before": {"eV_against_the_top_on_the_structures_mesh": -0.48, "parting_Rh1–C2_Å": 2.14, "bonded": "Rh to 2 Al and 2 Rh; C to 1 Rh (×2)"}, "top": {"eV_against_the_top_on_the_structures_mesh": 0.0, "parting_Rh1–C2_Å": 2.42, "bonded": "Rh to 2 Al and 2 Rh; C to 1 Al; C to 1 Rh (×2)"}, "after": {"eV_against_the_top_on_the_structures_mesh": -0.87, "parting_Rh1–C2_Å": 4.75, "bonded": "Rh to 2 Al and 2 Rh; C to 1 Al and 2 Rh; C to 1 Rh (×2)"}}, "at_the_top": {"bonds_to_the_slab_Å": {"Rh1–Al(s)": [2.35, 2.43], "Rh1–Rh(s)": [2.76, 2.78], "C2–Al(s)": [2.31], "C6–Rh(s)": [2.07], "C8–Rh(s)": [2.01]}, "own_bonds_Å": {"Rh1–C2": 2.42, "C2–H3": 1.1, "C2–H4": 1.12, "C2–H5": 1.12, "Rh1–C6": 2.02, "C6–O7": 1.17, "Rh1–C8": 2.07, "C8–O9": 1.18}, "bader_charge_e": -1.47, "bader_charges_e": {"Rh1": -0.48, "C2": -0.48, "H3": 0.02, "H4": 0.02, "H5": 0.03, "C6": 0.81, "O7": -1.09, "C8": 0.8, "O9": -1.09}, "work_function_eV": {"clean": 5.05, "with_it": 5.18}, "d_band_centre_of_the_bonded_atoms_when_clean_eV": -1.61, "largest_move_of_a_slab_atom_Å": 0.19, "wavenumbers_cm-1": "150i 44 55 99 117 160 168 201 206 263 275 299 361 380 390 417 436 490 600 1139 1332 1349 1823 1847 2736 2761 3013", "structure_Å": "Rh1 0.00 0.00 1.66; C2 -0.76 -2.26 2.04; H3 -1.81 -2.43 2.29; H4 -0.22 -3.24 2.07; H5 -0.29 -1.73 2.91; C6 -1.65 1.11 2.03; O7 -2.20 1.46 3.01; C8 1.91 -0.76 1.91; O9 2.54 -0.82 2.90; Al(s) 0.90 1.40 -0.10; Al(s) -0.98 -1.28 -0.04; Rh(s) 1.84 -1.12 -0.07; Rh(s) -1.78 1.33 -0.02"}}, "run_times": ["a search for a fragment's poses with the learned potential PET-MAD (73 atoms): 861 s on 16 vCPUs (Intel Xeon).", "a search for a step's saddles with the learned potential PET-MAD (73 atoms): 537 s on 16 vCPUs (AMD EPYC).", "rev-vdW-DF2 search for a saddle and its ends in our DFT code, with the learned potential PET-MAD choosing the steps (73 atoms): 552 s on 16 vCPUs (AMD EPYC).", "rev-vdW-DF2 relaxation of a slab in our DFT code (64 atoms): 21 s on 16 vCPUs (AMD EPYC).", "rev-vdW-DF2 single point on a slab in our DFT code, with a search for lower electronic states, 3 runs (64 to 73 atoms): 12 to 169 s each on 16 vCPUs (AMD EPYC).", "r²SCAN+rVV10 single point on a slab in our DFT code, with a search for lower electronic states, 2 runs (64 to 73 atoms): 72 to 481 s each on 16 vCPUs (AMD EPYC, Intel Xeon).", "optB88-vdW single point on a slab in our DFT code, with a search for lower electronic states, 2 runs (64 to 73 atoms): 21 to 36 s each on 16 vCPUs (AMD EPYC).", "RPBE single point on a slab in our DFT code, with a search for lower electronic states, 2 runs (64 to 73 atoms): 18 to 24 s each on 16 vCPUs (AMD EPYC).", "searches for saddles and their ends with a learned potential, and not DFT (73 atoms): 49 s on one shared H100.", "rev-vdW-DF2 force constants of an adsorbate by finite differences in our DFT code, 2 runs (73 atoms): 264 to 890 s each on 16 vCPUs (AMD EPYC, Intel Xeon)."]}